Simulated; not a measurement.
{"formula": "YIn2Sn2", "space_group": "Cmcm", "property": "electric field gradients and quadrupole couplings", "method": {"name": "r²SCAN", "program": "dft", "known_error": "In our tests on 74 crystals, 83 quadrupole couplings of various elements lay typically 10% from the measured ones, and within 25% four times in five, though small ones can be far off."}, "notes": ["The gradients are for atoms at rest. Vzz is the tensor's principal value of largest size. A coupling is the size of eQVzz/h, for the isotope's tabulated quadrupole moment Q (Stone, IAEA, INDC(NDS)-0833, 2021). A site's number counts its element's sites in the structure's order.", "Spin–orbit coupling is left out, which can move the gradients at and beside In and Sn. In our tests it moved some heavy elements' by next to nothing, and Bi's in Bi₂Se₃ by over half.", "The remaining notes are on the crystal's structure and ground state.", "r²SCAN puts grey tin, the reference for Sn, about 0.1 eV per atom too far below white tin, the metal (against the real difference in Mehl et al., arXiv:2010.07168). So a metal's formation energy can be about 0.1 eV too high for each Sn atom, as our fit to measured intermetallics also finds, with a wide scatter. That changes its energy above the hull only where elemental Sn is a competing phase."], "caution": "Some of these results are doubtful; see the notes after them.", "structure": {"cell": {"a": 4.383, "b": 27, "c": 4.395}, "sites": [["Y", "4c", 0, 0.1564, 0.25], ["In", "4c", 0, 0.5484, 0.25], ["In", "4c", 0, 0.9454, 0.25], ["Sn", "4c", 0, 0.358, 0.25], ["Sn", "4c", 0, 0.7501, 0.25]], "relaxed_in": "r²SCAN", "starting_structure": "a calculated one from the Alexandria database"}, "values": {"sites": {"Y": {"Vzz_1e21_V_per_m2": 3.59, "asymmetry": 0.06}, "In1": {"Vzz_1e21_V_per_m2": 3.07, "asymmetry": 0.67, "Vzz_axis": "along b", "isotope": "115In", "quadrupole_coupling_size_MHz": 57.3, "highest_NQR_line_MHz": 9.2}, "In2": {"Vzz_1e21_V_per_m2": 2.73, "asymmetry": 0.92, "Vzz_axis": "along b", "isotope": "115In", "quadrupole_coupling_size_MHz": 50.9, "highest_NQR_line_MHz": 7.87}, "Sn1": {"Vzz_1e21_V_per_m2": 27.6, "asymmetry": 0.04}, "Sn2": {"Vzz_1e21_V_per_m2": -8.94, "asymmetry": 0.03}}}, "ground_state": {"method": "r²SCAN", "program": "dft", "energy_above_hull_meV_per_atom": 77, "magnetic_order": "none"}, "notes_on_the_results": {"notes": ["By Löwdin's projections, In1's p orbital along the axis of Vzz holds 0.59 electrons, and the two across it 0.62 each on average; In2's p orbital along the axis of Vzz holds 0.59 electrons, and the two across it 0.63 each on average. These counts move charge from anions to cations, so they compare only between sites with like neighbours, and to about 0.03 electron. In our tests an imbalance of under 0.2 electron followed the gradient poorly.", "At Y, Sn1 and Sn2, a coarser mesh of k-points may change the gradient by up to a quarter, or by 0.04 × 10²¹ V/m² where it is small.", "Where the asymmetry is near 1, Vzz's sign and axis say little."]}, "run_times": {"this_property": ["r²SCAN single point with electric field gradients, 2 runs (10 atoms): 15 s (720 k-points) and 27 s (1,600 k-points) on 16 vCPUs (AMD EPYC).", "r²SCAN single point (10 atoms, 336 k-points): 34 s on 16 vCPUs (AMD EPYC).", "Together these used 20 vCPU-minutes."]}}